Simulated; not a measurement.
{"series": "The ions of ScBrₙ, in the gas", "what_changes": "the number of Br ligands, n", "about": "These values are gathered from the members' own records, and the series may have further members that aren't given here. A pair of members is compared in the methods that have both. The methods disagree on it if two put it in opposite orders, each by more than any stated margin, and it's otherwise too close to tell if one is within that margin. Signs are counted likewise. A percentage is null where the mean size is within the margin. Agreement between methods doesn't show that they're right.", "quantities": [{"quantity": "the vertical ionisation energy, in eV", "methods_and_checks": ["Single points in PySCF, in a triple-zeta basis with diffuse functions (quadruple zeta for CCSD(T)), on ωB97X-D3(BJ) structures, with a shared spin–orbit shift and, unless the value is vertical, zero-point energy. A member may never have been made. The check that follows covers only the members that are marked as within it. On 24 measured vertical ionisation energies of transition metals' compounds (d⁰ and d¹⁰ halides and oxides, metallocenes and two carbonyls), ωB97M-V is off by a mean of 0.22 eV (2.3%), which passes the limit of 5% that was set beforehand, as do its trends."], "members": [{"member": "ScBr", "note": "The methods disagree on the spin of ScBr: the singlet is lower in ωB97M-V, by up to 0.06 eV. The relaxed ScBr is taken as the triplet in every method.", "ωB97M-V": 6.42, "PBE0-D3(BJ)": 6.55, "r²SCAN-D4": 6.58, "B2GP-PLYP-D3(BJ)": 6.5, "CCSD(T)": 6.54}, {"member": "ScBr3", "ωB97M-V": 10.73, "PBE0-D3(BJ)": 10.26, "r²SCAN-D4": 10.06, "B2GP-PLYP-D3(BJ)": 10.55, "CCSD(T)": 10.77}], "agreement": {"margin": 0.05, "all methods": {"on_each_member's_sign": {"agree": 2, "disagree": 0}, "on_each_pair's_order": {"agree": 1, "disagree": 0}}, "PBE0-D3(BJ) against ωB97M-V": {"on_each_member's_sign": {"agree": 2, "disagree": 0}, "on_each_pair's_order": {"agree": 1, "disagree": 0}, "mean_difference": -0.17, "mean_absolute_difference_as_percent_of_the_mean_size": 3.5, "mean_absolute_difference_in_changes_between_members_as_percent_of_their_mean_size": 13.9}, "r²SCAN-D4 against ωB97M-V": {"on_each_member's_sign": {"agree": 2, "disagree": 0}, "on_each_pair's_order": {"agree": 1, "disagree": 0}, "mean_difference": -0.255, "mean_absolute_difference_as_percent_of_the_mean_size": 4.8, "mean_absolute_difference_in_changes_between_members_as_percent_of_their_mean_size": 19.3}, "B2GP-PLYP-D3(BJ) against ωB97M-V": {"on_each_member's_sign": {"agree": 2, "disagree": 0}, "on_each_pair's_order": {"agree": 1, "disagree": 0}, "mean_difference": -0.05, "mean_absolute_difference_as_percent_of_the_mean_size": 1.5, "mean_absolute_difference_in_changes_between_members_as_percent_of_their_mean_size": 6.0}, "CCSD(T) against ωB97M-V": {"on_each_member's_sign": {"agree": 2, "disagree": 0}, "on_each_pair's_order": {"agree": 1, "disagree": 0}, "mean_difference": 0.08, "mean_absolute_difference_as_percent_of_the_mean_size": 0.9, "mean_absolute_difference_in_changes_between_members_as_percent_of_their_mean_size": 1.9}}}, {"quantity": "the adiabatic ionisation energy, in eV", "methods_and_checks": ["Single points in PySCF, in a triple-zeta basis with diffuse functions (quadruple zeta for CCSD(T)), on ωB97X-D3(BJ) structures, with a shared spin–orbit shift and, unless the value is vertical, zero-point energy. A member may never have been made. Each ion has the lowest form that any start reached. Other isomers weren't searched for, and may lie lower. The check that follows covers only the members that are marked as within it. On 23 measured adiabatic ionisation energies of transition metals' compounds (small oxides, carbonyls, Cp compounds and three monofluorides), ωB97M-V is off by a mean of 0.22 eV (2.9%), which passes the limit of 5% that was set beforehand, as do its trends."], "members": [{"member": "ScBr", "note": "The methods disagree on the spin of ScBr: the singlet is lower in ωB97M-V, by up to 0.06 eV. The relaxed ScBr is taken as the triplet in every method.", "ωB97M-V": 6.37, "PBE0-D3(BJ)": 6.48, "r²SCAN-D4": 6.54, "B2GP-PLYP-D3(BJ)": 6.46, "CCSD(T)": 6.49}, {"member": "ScBr3", "ωB97M-V": 10.13, "PBE0-D3(BJ)": 9.95, "r²SCAN-D4": 9.91, "B2GP-PLYP-D3(BJ)": 10.12, "CCSD(T)": 10.25}], "agreement": {"margin": 0.05, "all methods": {"on_each_member's_sign": {"agree": 2, "disagree": 0}, "on_each_pair's_order": {"agree": 1, "disagree": 0}}, "PBE0-D3(BJ) against ωB97M-V": {"on_each_member's_sign": {"agree": 2, "disagree": 0}, "on_each_pair's_order": {"agree": 1, "disagree": 0}, "mean_difference": -0.035, "mean_absolute_difference_as_percent_of_the_mean_size": 1.8, "mean_absolute_difference_in_changes_between_members_as_percent_of_their_mean_size": 7.7}, "r²SCAN-D4 against ωB97M-V": {"on_each_member's_sign": {"agree": 2, "disagree": 0}, "on_each_pair's_order": {"agree": 1, "disagree": 0}, "mean_difference": -0.025, "mean_absolute_difference_as_percent_of_the_mean_size": 2.4, "mean_absolute_difference_in_changes_between_members_as_percent_of_their_mean_size": 10.4}, "B2GP-PLYP-D3(BJ) against ωB97M-V": {"on_each_member's_sign": {"agree": 2, "disagree": 0}, "on_each_pair's_order": {"agree": 1, "disagree": 0}, "mean_difference": 0.04, "mean_absolute_difference_as_percent_of_the_mean_size": 0.6, "mean_absolute_difference_in_changes_between_members_as_percent_of_their_mean_size": 2.7}, "CCSD(T) against ωB97M-V": {"on_each_member's_sign": {"agree": 2, "disagree": 0}, "on_each_pair's_order": {"agree": 1, "disagree": 0}, "mean_difference": 0.12, "mean_absolute_difference_as_percent_of_the_mean_size": 1.5, "mean_absolute_difference_in_changes_between_members_as_percent_of_their_mean_size": 0.0}}}, {"quantity": "the adiabatic electron affinity, in eV", "methods_and_checks": ["Single points in PySCF, in a triple-zeta basis with diffuse functions (quadruple zeta for CCSD(T)), on ωB97X-D3(BJ) structures, with a shared spin–orbit shift and, unless the value is vertical, zero-point energy. A member may never have been made. Each ion has the lowest form that any start reached. Other isomers weren't searched for, and may lie lower. The check that follows covers only the members that are marked as within it. On 36 measured adiabatic electron affinities of transition metals' compounds (mostly oxides and carbonyls, with only two halides), ωB97M-V is off by a mean of 0.20 eV (9.8%), which passes the limit of 12% that was set beforehand, as do its trends."], "members": [{"member": "ScBr", "note": "The methods disagree on the spin of ScBr: the singlet is lower in ωB97M-V, by up to 0.06 eV. The relaxed ScBr is taken as the triplet in every method.", "ωB97M-V": 1.25, "PBE0-D3(BJ)": 1.11, "r²SCAN-D4": 1.02, "B2GP-PLYP-D3(BJ)": 1.21, "CCSD(T)": 1.4}, {"member": "ScBr3", "ωB97M-V": 2.14, "PBE0-D3(BJ)": 2.04, "r²SCAN-D4": 1.99, "B2GP-PLYP-D3(BJ)": 1.95, "CCSD(T)": 1.96}], "agreement": {"margin": 0.05, "all methods": {"on_each_member's_sign": {"agree": 2, "disagree": 0}, "on_each_pair's_order": {"agree": 1, "disagree": 0}}, "PBE0-D3(BJ) against ωB97M-V": {"on_each_member's_sign": {"agree": 2, "disagree": 0}, "on_each_pair's_order": {"agree": 1, "disagree": 0}, "mean_difference": -0.12, "mean_absolute_difference_as_percent_of_the_mean_size": 7.1, "mean_absolute_difference_in_changes_between_members_as_percent_of_their_mean_size": 4.5}, "r²SCAN-D4 against ωB97M-V": {"on_each_member's_sign": {"agree": 2, "disagree": 0}, "on_each_pair's_order": {"agree": 1, "disagree": 0}, "mean_difference": -0.19, "mean_absolute_difference_as_percent_of_the_mean_size": 11.2, "mean_absolute_difference_in_changes_between_members_as_percent_of_their_mean_size": 9.0}, "B2GP-PLYP-D3(BJ) against ωB97M-V": {"on_each_member's_sign": {"agree": 2, "disagree": 0}, "on_each_pair's_order": {"agree": 1, "disagree": 0}, "mean_difference": -0.115, "mean_absolute_difference_as_percent_of_the_mean_size": 6.8, "mean_absolute_difference_in_changes_between_members_as_percent_of_their_mean_size": 16.9}, "CCSD(T) against ωB97M-V": {"on_each_member's_sign": {"agree": 2, "disagree": 0}, "on_each_pair's_order": {"agree": 1, "disagree": 0}, "mean_difference": -0.015, "mean_absolute_difference_as_percent_of_the_mean_size": 9.7, "mean_absolute_difference_in_changes_between_members_as_percent_of_their_mean_size": 37.1}}}, {"quantity": "the peak of the total cross section for ionisation by electrons, in Å²", "methods_and_checks": ["The binary-encounter-Bethe (BEB) model, on PySCF's Hartree–Fock orbitals with its threshold moved to DFT's ionisation energy, or on G₀W₀'s levels from ωB97X-D3(BJ). Both have core potentials beyond Ne. On 1 measured peak cross section of a transition metal's compound, BEB on Hartree–Fock's levels is off by 0.30 Å² (2.0%), but that is too few to judge."], "members": [{"member": "ScBr", "note": "The methods disagree on the spin of ScBr: the singlet is lower in ωB97M-V, by up to 0.06 eV. The relaxed ScBr is taken as the triplet in every method.", "BEB on Hartree–Fock's levels": 9.18, "BEB on G₀W₀'s levels": 9.89}, {"member": "ScBr3", "BEB on Hartree–Fock's levels": 14.7, "BEB on G₀W₀'s levels": 16.2}], "agreement": {"BEB on G₀W₀'s levels against BEB on Hartree–Fock's levels": {"on_each_member's_sign": {"agree": 2, "disagree": 0}, "on_each_pair's_order": {"agree": 1, "disagree": 0}, "mean_difference": 1.11, "mean_absolute_difference_as_percent_of_the_mean_size": 9.3, "mean_absolute_difference_in_changes_between_members_as_percent_of_their_mean_size": 14.3}}}, {"quantity": "the mean static electronic polarisability, in Å³", "methods_and_checks": ["ωB97M-V without its VV10 term, in PySCF, with all electrons in x2c-TZVPPall and diffuse functions. The polarisability is the electronic part alone, from the dipole in small static fields. The check that follows covers only the members that are marked as within it. On 16 measured polarisabilities (of hydrides, halides, three metallocenes and OsO4), ωB97M-V is off by a mean of 0.31 Å³ (3.6%), which passes the limit of 6% that was set beforehand, as do its trends."], "members": [{"member": "ScBr", "note": "The methods disagree on the spin of ScBr: the singlet is lower in ωB97M-V, by up to 0.06 eV. The relaxed ScBr is taken as the triplet in every method.", "ωB97M-V": 18.6}, {"member": "ScBr3", "ωB97M-V": 14.9}]}]}